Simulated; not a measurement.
{"formula": "Li2NbO3", "space_group": "C2/m", "property": "orbital make-up of the electronic states", "method": {"name": "r²SCAN, with Löwdin's projections of the states", "program": "our DFT code", "known_error": "In our tests on 61 crystals, our DFT code and VASP agreed within 0.05 eV on a centre and 1 point on a share nine times in ten, but another choice of orbitals often changes a share by 10 to 60% of itself, and typically moves a centre by 0.1 eV, or by 0.3 for an early metal's d and 0.7 for a metal's p."}, "notes": ["Our DFT code projects the states on free atoms' orbitals, made orthogonal by Löwdin's method, and our own script averages over energy, so counts and shares are approximate.", "A shell's centre is the mean energy of the middle 80% of its filled states, over all its element's atoms, and its marks are the means around their 10% and 90% points. Its count includes its share of the bonds, so a formally empty shell has one too.", "What a shell has below the lowest energy that is counted, as in the 2s bands of N, O and F, is left out, so its count can be short.", "Energies are from the valence-band top, and states are counted down to −12 eV. A shell may have gaps between its marks, so its centre is a mean and needn't be a level. Weight in a distant band can pull a mark far out, and the centre too.", "The shares of the highest filled and the lowest empty state are means over any states that are degenerate with them. Those within 0.3 eV can differ, since a flatter band nearby can outweigh that state.", "The rest of the states lies in shells that aren't named, such as most elements' outer s, or in no orbital, as between the atoms. Most metals' empty p shells aren't projected on, so their neighbours' counts and shares take in part of that weight."], "values": {"filled_shells": {"Nb 4d": {"electrons_per_atom": 3.0, "centre_eV": -4.83, "lower_mark_eV": -7.1, "upper_mark_eV": -0.3}, "O 2p": {"electrons_per_atom": 5.0, "centre_eV": -4.97, "lower_mark_eV": -6.8, "upper_mark_eV": -3.5}}, "shares_within_0.3_eV_of_the_valence_band_top_percent": {"Nb 4d": 78, "O 2p": 20, "the rest": 2}, "shares_within_0.3_eV_of_the_conduction_band_bottom_percent": {"Nb 4d": 66, "O 2p": 27, "the rest": 7}, "shares_of_the_highest_filled_state_percent": {"Nb 4d": 79, "O 2p": 19, "the rest": 2}, "shares_of_the_lowest_empty_state_percent": {"Nb 4d": 67, "O 2p": 26, "the rest": 7}}, "structure": {"cell": {"a": 5.215, "b": 8.829, "c": 5.223, "beta": 107.83}, "sites": [["Li", "2a", 0, 0, 0], ["Li", "2d", 0, 0.5, 0.5], ["Li", "4g", 0, 0.3435, 0], ["Nb", "4h", 0, 0.1494, 0.5], ["O", "4i", 0.2538, 0, 0.7631], ["O", "8j", 0.237, 0.1733, 0.2733]], "relaxed_in": "r²SCAN", "starting_structure": "a calculated one from the Open Quantum Materials Database"}, "ground_state": {"method": "r²SCAN", "program": "our DFT code", "energy_above_hull_meV_per_atom": 76, "magnetic_order": "none"}, "notes_on_the_results": {"notes": ["The remaining notes are on the crystal's structure and ground state.", "At its size, the gap in r²SCAN is typically 20 to 40% too narrow, by our tests, and can be under half the real one."]}, "run_times": {"this_property": ["Our DFT code, r²SCAN single point with density of states (12 atoms, 294 k-points, 1,859-point k-mesh for the density of states): 20 s on 16 vCPUs (AMD EPYC)."]}}